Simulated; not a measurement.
{"series": "MoF2* → MoF* + F* on Mo(110)", "what_changes": "the layer that covers the face", "about": "These values are gathered from the members' own records, and the series may have further members that aren't given here. A pair of members is compared in the methods that have both. The methods disagree on it if two put it in opposite orders, each by more than any stated margin, and it's otherwise too close to tell if one is within that margin. Signs are counted likewise. A percentage is null where the mean size is within the margin. Agreement between methods doesn't show that they're right.", "quantities": [{"quantity": "the top above the reactants, in eV", "methods_and_checks": ["Plane-wave PAW DFT. rev-vdW-DF2 made the structures and vibrations, from starts that learned potentials proposed, and r²SCAN+rVV10, optB88-vdW and RPBE are single points on those structures. optB88-vdW is close kin to rev-vdW-DF2, so their agreement shows little. RPBE has no dispersion, so it binds large fragments too weakly, to the slab and to each other. A star marks what is adsorbed. Energies are electronic, with no zero-point energy unless they say so. PET-MAD ran with D3 dispersion. A covered cell keeps its whole layer, and no barrier to getting through that is counted. Against 15 barriers of small molecules on Ru, Rh, Ir and NiAl, derived from measurements (three are those of functionals that match molecular beams, one of them RPBE), the mean absolute error was 0.41 eV (46% of the mean size) in rev-vdW-DF2, 0.50 (55%) in r²SCAN+rVV10, 0.35 (39%) in optB88-vdW and 0.16 (18%) in RPBE. On average rev-vdW-DF2 put the 7 from the gas 0.56 eV (77%) too low, the 5 splittings on the surface 0.29 eV (31%) too low and the 3 recombinations 0.28 eV (22%) too high. In rev-vdW-DF2, 29 differences between them of over 0.2 eV (0.87 on average) were 58% off, and 86% had the right sign. So rev-vdW-DF2 missed our pass mark (0.2 eV and 25%, with differences under 50% off and 85% right in sign). RPBE met it. Trends between faces are barely tested. No measured case had a halogen, a precursor or a large ligand, or was on Mo or a silicide. That check is of clean faces. Among spectators only two values were checked, water's binding among O on Ru and CO's barrier to burning among O on Rh (with 0.44 of a layer, against the measured 0.5), and the mean absolute error was 0.18 eV (20% of the mean size) in rev-vdW-DF2, 0.33 (37%) in r²SCAN+rVV10, 0.18 (21%) in optB88-vdW and 0.27 (30%) in RPBE. These are too few for a pass."], "members": [{"member": "none", "rev-vdW-DF2": 0.93, "r²SCAN+rVV10": 0.94, "optB88-vdW": 0.93, "RPBE": 0.79}, {"member": "F*, 4 in the cell, or 3.6 a nm²", "rev-vdW-DF2": 0.99, "r²SCAN+rVV10": 1.0, "optB88-vdW": 0.96, "RPBE": 1.0}, {"member": "I*, 7 in the cell, or 6.2 a nm²", "note": "Its own record lists doubts.", "rev-vdW-DF2": 0.51, "r²SCAN+rVV10": 0.48, "optB88-vdW": 0.49, "RPBE": 0.54}, {"member": "O*, 7 in the cell, or 6.2 a nm²", "note": "Its own record lists doubts. ", "rev-vdW-DF2": 0.49, "r²SCAN+rVV10": 0.53, "optB88-vdW": 0.49, "RPBE": 0.34}, {"member": "N*, 9 in the cell, or 8.0 a nm²", "note": "On the lowest proposed path DFT couldn't converge this step's saddle, so the barrier is only an estimate, which may be too high or too low. Its own record lists doubts.", "rev-vdW-DF2": 0.26, "r²SCAN+rVV10": 0.27, "optB88-vdW": 0.27, "RPBE": 0.3}, {"member": "C*, 12 in the cell, or 10.7 a nm²", "note": "The saddle's mode hardly changes the reacting Mo–F distance, so it's mainly another motion, such as a turn, a slide or an approach to the slab. Its own record lists doubts. ", "rev-vdW-DF2": 0.59, "r²SCAN+rVV10": 0.52, "optB88-vdW": 0.54, "RPBE": 0.24}], "agreement": {"margin": 0.05, "all methods but RPBE": {"on_each_member's_sign": {"agree": 6, "disagree": 0}, "on_each_pair's_order": {"agree": 11, "disagree": 0, "too_close_to_tell": 4}}, "all methods": {"on_each_member's_sign": {"agree": 6, "disagree": 0}, "on_each_pair's_order": {"agree": 9, "disagree": 3, "too_close_to_tell": 3}}, "r²SCAN+rVV10 against rev-vdW-DF2": {"on_each_member's_sign": {"agree": 6, "disagree": 0}, "on_each_pair's_order": {"agree": 12, "disagree": 0, "too_close_to_tell": 3}, "mean_difference": -0.005, "mean_absolute_difference_as_percent_of_the_mean_size": 4.5, "mean_absolute_difference_in_changes_between_members_as_percent_of_their_mean_size": 13.3}, "optB88-vdW against rev-vdW-DF2": {"on_each_member's_sign": {"agree": 6, "disagree": 0}, "on_each_pair's_order": {"agree": 11, "disagree": 0, "too_close_to_tell": 4}, "mean_difference": -0.015, "mean_absolute_difference_as_percent_of_the_mean_size": 2.9, "mean_absolute_difference_in_changes_between_members_as_percent_of_their_mean_size": 8.1}, "RPBE against rev-vdW-DF2": {"on_each_member's_sign": {"agree": 6, "disagree": 0}, "on_each_pair's_order": {"agree": 10, "disagree": 3, "too_close_to_tell": 2}, "mean_difference": -0.0933, "mean_absolute_difference_as_percent_of_the_mean_size": 19.1, "mean_absolute_difference_in_changes_between_members_as_percent_of_their_mean_size": 52.3}}}]}